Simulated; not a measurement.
{"property": "XPS core-level shifts at a defect", "host": "bulk 2H-MoS₂", "formula": "MoS2", "space_group": "P6_3/mmc", "defect": "P on a site of S", "symbol": "P_S(-1)", "charge": -1, "series": ["Core-level shifts of the host's atoms around a guest on a site of S in bulk 2H-MoS₂"], "method": "Every value is calculated by DFT, and not measured, in the plane-wave PAW program VASP 6.6.1. The cell has 120 sites, on the measured lattice (Physical Review B 65, 0921051, 2002), with one mean-value k-point, a cutoff of 320 eV and the PAW files Mo_sv, P_GW and S_GW. The start is the lowest state of this charge in an earlier search of many sites, shapes and spins, in r²SCAN and HSE06. Its relaxation is in the meta-GGA r²SCAN, as a closed shell. That state's bonds, charges and core levels are used to choose at most three atoms, within 5.5 Å of the defect. On that structure, r²SCAN, the screened hybrid HSE06 and the GGA PBEsol give each one's binding energy as the difference of two total energies (ΔSCF), without and with a whole core hole. Its electron leaves the cell, the valence electrons relax, and the atoms and the other core electrons are held. The hole has no spin, and there is no spin–orbit coupling. Such an energy holds a constant of the PAW file, so only its shift is given, from a reference in the same supercell. Our own code aligns each cell with the perfect one by its far atoms' core levels, and takes out the potential of a charged defect's images, as Kumagai and Oba's point charges (Phys. Rev. B 89, 195205) in the crystal's calculated static permittivity. Bader charges are from critic2, with the smooth valence density summed in the whole density's basins, so they can differ from all-electron ones. The warm-ups start from neutral atoms' density, which in a charged cell draws a harmless warning from VASP's mixer (BRMIX).", "definitions": "A positive shift is to a higher binding energy. It's that between two peaks of one sample, with one Fermi level, in the limit of few defects. A defect that moves the Fermi level also moves all the peaks together, which isn't counted. A charged defect's own potential is counted, with no screening by free carriers or by a nearby defect of the other sign. The initial-state part is from the Kohn–Sham core level in the ground state, and the screening part is the rest, which is negative where the electrons screen the hole better than at the reference. The final state is the one that an SCF with a closed shell reached, and there are no satellites, widths or intensities. Few atoms lie beside a dilute defect, so a shift doesn't show that its peak could be seen. A small v is a vacancy.", "lab_check": "This method missed its lab check, whose mark was a mean miss of 25%. On 36 shifts of a host's atom with one or two known bonds changed, r²SCAN's mean miss was 0.63 eV, or 56% of the measured shifts' mean size (59% in HSE06 and 52% in PBEsol). Of the 34 that were measured at 0.3 eV or more, it gave 33 the right sign and 1 almost no shift, but it gave the smaller shift of Si–H in silicon the wrong sign. All are lines of O, C, Si, Ge or As, so no metal's line was checked, and none was measured at a lone defect in a bulk crystal. They are of the same bond at a surface, at an interface or in a film, where its strain, screening and charge differ. Our shift was too large in 13 of the 14 where our defect was charged (mostly O–H), and too small in 15 of the 22 where it was neutral. On 6 shifts between two forms of a guest, mostly in heavily doped or implanted samples, r²SCAN's mean miss was 2.55 eV (89%), with every sign right. Most of that miss is from two shifts in SiO₂ between forms of opposite charge, which it made about 2.5 times too large.", "known_error": "In our tests in r²SCAN, a cell about twice as large moved 35 shifts at 16 charged defects by a mean 0.02 eV (1.5% of their mean size) and at most 0.08, and 12 shifts at 6 neutral ones by a mean 0.04 eV (6%) and at most 0.15, at a deep defect in silicon. A cutoff of 600 eV with harder PAW files for the light elements moved 20 shifts by a mean 0.01 eV (0.7%). Like atoms' core levels in the perfect cells differ by up to 0.04 eV, and mostly by under 0.01, so a shift of under 0.1 eV means little. Searching 61 defects again, with three times the random moves, found a lower state at 7 of their 183 stable charges (4%).", "notes": ["P's own line isn't given, as this defect is the reference for P's other forms in this crystal.", "In our test on one pair of gas molecules, the frozen core of this PAW file for Mo made the Mo 3d shift 7% larger than all-electron ΔSCF's in PySCF.", "In our tests on a few gas molecules, the frozen core of this PAW file for S made S 2p shifts about 6% larger than all-electron ΔSCF's in PySCF."], "lines": [{"line": "Mo 3d", "atom": "Mo2", "which": "the Mo whose bonds the defect changes most, or one of several such, which is on or near a site of its own, 2.4 Å from the nearest part of the defect", "neighbours_in_r²SCAN": "5 S at 2.39 to 2.41 Å and 1 P at 2.44 Å", "Bader_charge_in_r²SCAN_e": 1.15, "against": "the line of Mo in the perfect crystal", "shift_eV": {"r²SCAN": -0.71, "HSE06": -0.74, "PBEsol": -0.68}, "agreement_between_methods": "The three methods agree on the sign. They span 0.06 eV, or 8% of their mean size.", "parts_in_r²SCAN_eV": {"initial_state": -0.72, "screening": 0.01}, "alignment_and_images_included_in_r²SCAN_eV": -0.26, "reference_sites_in_r²SCAN": [{"neighbours": "6 S at 2.40 Å", "Bader_charge_e": 1.24}]}, {"line": "S 2p", "atom": "S11", "which": "of the S at and around the defect, the one with the largest initial-state shift, which is on or near a site of its own, 3.2 Å from the nearest part of the defect", "neighbours_in_r²SCAN": "3 Mo at 2.39 Å", "Bader_charge_in_r²SCAN_e": -0.65, "against": "the line of S in the perfect crystal", "shift_eV": {"r²SCAN": -0.47, "HSE06": -0.5, "PBEsol": -0.46}, "agreement_between_methods": "The three methods agree on the sign. They span 0.04 eV, or 8% of their mean size.", "parts_in_r²SCAN_eV": {"initial_state": -0.49, "screening": 0.02}, "alignment_and_images_included_in_r²SCAN_eV": -0.26, "reference_sites_in_r²SCAN": [{"neighbours": "3 Mo at 2.40 Å", "Bader_charge_e": -0.62}]}], "structure_in_r²SCAN": {"shape": "One P lies on a 3-fold site of S, with 3 Mo at 2.44 Å.", "largest_force_eV_per_Å": 0.02, "triplet_above_the_closed_shell_at_this_structure_and_k_point_eV": 1.2, "nearest_and_most_shifted_atoms": {"columns": "atom, x, y and z (Å from the defect's middle), Bader charge (e), and initial-state shift (eV; Mo 3d and S 2p) from its own site in the perfect crystal, or for one of the defect's own atoms from its reference", "rows": ["P1 0.000 0.000 0.000 -0.42 –", "Mo2 -1.579 -0.910 1.617 +1.15 -0.72", "Mo3 1.579 -0.910 1.617 +1.15 -0.72", "Mo4 0.000 1.824 1.617 +1.15 -0.72", "S5 1.578 -2.732 0.054 -0.64 -0.41", "S6 -1.578 -2.733 0.054 -0.64 -0.41", "S7 1.578 2.734 0.052 -0.64 -0.41", "S8 -3.157 0.001 0.053 -0.64 -0.41", "S9 -1.578 2.734 0.052 -0.64 -0.41", "S10 3.157 0.001 0.053 -0.64 -0.41", "S11 0.000 0.002 3.169 -0.65 -0.49", "S12 1.582 -0.908 -2.997 -0.62 -0.17", "S13 -1.586 -0.908 -2.996 -0.62 -0.17", "S14 -0.002 1.836 -2.997 -0.62 -0.17", "Mo15 0.000 -3.665 1.605 +1.24 -0.39", "Mo16 3.174 1.835 1.604 +1.24 -0.39", "S17 1.579 -2.753 3.164 -0.64 -0.44", "S18 -1.578 -2.754 3.164 -0.64 -0.44", "S19 -3.175 0.014 3.163 -0.64 -0.45", "S20 3.175 0.014 3.163 -0.64 -0.45"]}, "primitive_cell_Å": ["3.1690 0.0000 0.0000", "-1.5845 2.7444 0.0000", "0.0000 0.0000 12.3240"], "supercell_matrix": [[4, 0, 0], [0, -1, -1], [3, 5, 0]], "nearest_image_Å": 12.7}, "run_times": ["r²SCAN relaxation in VASP, with core levels and a triplet's single point (120 atoms): 569 s on 16 vCPUs (AMD EPYC).", "r²SCAN relaxation of the perfect cell in VASP, with core levels (120 atoms): 196 s on 16 vCPUs (AMD EPYC).", "r²SCAN single point in VASP, and its Bader charges in critic2, 2 runs (120 atoms): 137 to 183 s each on 16 vCPUs (AMD EPYC).", "r²SCAN single points without a core hole and with each, in VASP, from a semilocal warm-up, 3 runs (120 atoms): 333 to 488 s each on 16 vCPUs (AMD EPYC, Intel Xeon).", "HSE06 single point without a core hole, in VASP, from a semilocal warm-up, 2 runs (120 atoms): 697 to 1,398 s each on 16 vCPUs (AMD EPYC).", "HSE06 single point with a core hole, in VASP, from a semilocal warm-up, 4 runs (120 atoms): 687 to 1,130 s each on 16 vCPUs (AMD EPYC).", "PBEsol single points without a core hole and with each, in VASP, from a semilocal warm-up, 3 runs (120 atoms): 154 to 415 s each on 16 vCPUs (AMD EPYC).", "PBEsol single point without a core hole, in VASP, from a semilocal warm-up (120 atoms): 152 s on 16 vCPUs (AMD EPYC)."]}